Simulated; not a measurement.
{"formula": "Mg4ZnGa5", "space_group": "P4/mmm", "property": "relaxed structure and formation energy", "method": {"name": "r²SCAN", "program": "dft", "known_error": "On alloys and other crystals with few anions or none in our tests, it missed measured formation enthalpies by 0.05 eV per atom and volumes by 1.5% on average. Its competing phases and elements may have used any of our builds. Put on one zero, their energies agreed within 0.13 meV per atom in nine of ten, but about one magnetic run in fifty ended in another state."}, "notes": ["DFT took every step of the relaxation. No distortion of lower symmetry was looked for, except any that an order of spins or orbitals brings, so the crystal may be unstable against one.", "The hull is built from a list of measured and predicted phases of these elements, in the same method. Most of those were relaxed by a learned potential and then loosely by DFT, which in a few left the potential's cell as it was.", "The states at the Fermi level are averaged over about 0.1 eV.", "A label such as Mg1 counts that element's sites, in the structure's order.", "The formation energy is relative to hcp Mg, hcp Zn and α-Ga.", "Our list of phases has no other structure of this formula, so none was compared."], "caution": "Some of these results are doubtful; see the notes after them.", "structure": {"cell": {"a": 3.426, "c": 15.553}, "sites": [["Mg", "2g", 0, 0, 0.1893], ["Mg", "2g", 0, 0, 0.3968], ["Zn", "1a", 0, 0, 0], ["Ga", "1d", 0.5, 0.5, 0.5], ["Ga", "2h", 0.5, 0.5, 0.0864], ["Ga", "2h", 0.5, 0.5, 0.2937]], "relaxed_in": "r²SCAN", "before_relaxation": {"source": "a calculated one from the Alexandria database", "space_group": "P4/mmm", "cell": {"a": 3.327, "c": 17.191}, "sites": [["Mg", "2g", 0, 0, 0.1898], ["Mg", "2g", 0, 0, 0.3961], ["Zn", "1a", 0, 0, 0], ["Ga", "1d", 0.5, 0.5, 0.5], ["Ga", "2h", 0.5, 0.5, 0.0865], ["Ga", "2h", 0.5, 0.5, 0.2925]]}}, "values": {"formation_energy_eV_per_atom": -0.062, "energy_above_hull_meV_per_atom": 99, "cohesive_energy_eV_per_atom": 2.31, "band_gap_eV": 0.0, "states_at_fermi_level_per_eV_per_atom": 0.33, "unenhanced_sommerfeld_coefficient_mJ_per_K2_per_mol_of_atoms": 0.77, "density_g_per_cm3": 4.65, "volume_Å3_per_atom": 18.25, "magnetic_order": "none", "dimensions_of_bonding": 3, "is_polar": false, "nearest_neighbours_Å": {"Ga–Ga": 2.69, "Zn–Ga": 2.77, "Mg–Ga": 2.9}, "neighbours": {"Mg1": "8 Ga (4 at 2.90 and 4 at 2.92 Å), 1 Zn at 2.94 Å and 5 Mg (1 at 3.23 and 4 at 3.43 Å)", "Mg2": "8 Ga at 2.91 Å and 6 Mg (1 at 3.21, 1 at 3.23 and 4 at 3.43 Å)", "Zn": "8 Ga at 2.77 Å and 2 Mg at 2.94 Å", "Ga1": "8 Mg at 2.91 Å and 2 Ga at 3.21 Å", "Ga2": "2 Ga at 2.69 and 3.22 Å, 4 Zn at 2.77 Å and 4 Mg at 2.90 Å", "Ga3": "8 Mg (4 at 2.91 and 4 at 2.92 Å) and 2 Ga at 3.21 and 3.22 Å"}, "shortest_distances_of_other_pairs_Å": {"Zn–Zn": 3.43}, "lowest_mixture_of_other_formulas": [{"formula": "MgGa2", "space_group": "P6_3/mmc", "share_of_atoms": 0.45, "formation_energy_eV_per_atom": -0.149, "structure_is_from": "the Materials Project"}, {"formula": "MgGa", "space_group": "Cmcm", "share_of_atoms": 0.4, "formation_energy_eV_per_atom": -0.173, "structure_is_by_analogy": true}, {"formula": "MgZn2", "space_group": "P6_3/mmc", "share_of_atoms": 0.15, "formation_energy_eV_per_atom": -0.165, "structure_is_from": "the Materials Project"}], "energy_above_that_mixture_meV_per_atom": 99, "lower_form_from_a_second_start": {"space_group": "P4/mmm", "cell": {"a": 2.977, "c": 20.164}, "sites": [["Mg", "2g", 0, 0, 0.1959], ["Mg", "2g", 0, 0, 0.3986], ["Zn", "1a", 0, 0, 0], ["Ga", "1d", 0.5, 0.5, 0.5], ["Ga", "2h", 0.5, 0.5, 0.0921], ["Ga", "2h", 0.5, 0.5, 0.2971]]}}, "notes_on_the_results": {"notes": ["Started from a learned potential's guess instead, DFT relaxes the crystal into another form, with space group P4/mmm and 17.88 Å³ per atom, which is 10 meV per atom lower, and which the energy above the hull doesn't count.", "Neighbours in that form: Mg1 has 8 Ga (4 at 2.93 and 4 at 2.97 Å) and 4 Mg at 2.98 Å [cuboctahedron]. Mg2 has 8 Ga (4 at 2.93 and 4 at 2.94 Å) and 4 Mg at 2.98 Å [cuboctahedron]. Zn has 8 Ga at 2.81 Å and 4 Zn at 2.98 Å [cuboctahedron]. Ga1 has 8 Mg at 2.93 Å and 4 Ga at 2.98 Å [cuboctahedron]. Ga2 has 4 Zn at 2.81 Å, 4 Mg at 2.97 Å and 4 Ga at 2.98 Å [cuboctahedron]. Ga3 has 8 Mg (4 at 2.93 and 4 at 2.94 Å) and 4 Ga at 2.98 Å [cuboctahedron]. The shortest Mg–Zn distance is 3.95 Å.", "The other values and the later notes are of the crystal, and not of that form.", "No moments survive from a start with parallel spins."]}, "run_times": {"relaxation_and_ground_state": ["The learned potential PET-MAD, first guess at the structure, which DFT may not use (10 atoms): 11 s on 4 vCPUs (AMD EPYC).", "r²SCAN single point, 8 runs (10 atoms): from 8 s (196 k-points, light settings) to 17 s (256 k-points, spin-polarised, light settings) on 4 vCPUs (AMD EPYC), summing to 99 s.", "r²SCAN relaxation, 2 runs (10 atoms): 18 s (72 k-points, 9 steps) and 21 s (200 k-points, 7 steps) on 4 vCPUs (AMD EPYC).", "r²SCAN relaxation, 3 runs (10 atoms): from 12 s (256 k-points, 8 steps) to 15 s (484 k-points, 7 steps) on 16 vCPUs (AMD EPYC), summing to 42 s.", "r²SCAN single point with band energies (10 atoms, 256 k-points, bands at 141 k-points): 8 s on 16 vCPUs (AMD EPYC).", "Together these used 23 vCPU-minutes."]}}